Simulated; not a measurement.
{"formula": "Pb4Ti3TeO13", "space_group": "R3m", "property": "orbital make-up of the electronic states", "method": {"name": "r²SCAN, with Löwdin's projections of the states", "program": "our DFT code", "known_error": "In our tests on 61 crystals, our DFT code and VASP agreed within 0.05 eV on a centre and 1 point on a share nine times in ten, but another choice of orbitals often changes a share by 10 to 60% of itself, and typically moves a centre by 0.1 eV, or by 0.3 for an early metal's d and 0.7 for a metal's p."}, "notes": ["Our DFT code projects the states on free atoms' orbitals, made orthogonal by Löwdin's method, and our own script averages over energy, so counts and shares are approximate.", "A shell's centre is the mean energy of the middle 80% of its filled states, over all its element's atoms, and its marks are the means around their 10% and 90% points. Its count includes its share of the bonds, so a formally empty shell has one too.", "What a shell has below the lowest energy that is counted, as in the 2s bands of N, O and F, is left out, so its count can be short.", "Energies are from the valence-band top, and states are counted down to −12 eV, or −17 for Pb 6s and Te 5s. A shell may have gaps between its marks, so its centre is a mean and needn't be a level. Weight in a distant band can pull a mark far out, and the centre too.", "The shares of the highest filled and the lowest empty state are means over any states that are degenerate with them. Those within 0.3 eV can differ, since a flatter band nearby can outweigh that state.", "The rest of the states lies in shells that aren't named, such as most elements' outer s, or in no orbital, as between the atoms. Most metals' empty p shells aren't projected on, so their neighbours' counts and shares take in part of that weight.", "These states are calculated without spin–orbit coupling, which would split Pb 6p and Te 5p.", "The remaining notes are on the crystal's structure and ground state.", "The gap in r²SCAN is typically 20 to 30% too narrow, by our tests.", "With spin–orbit coupling a gap in r²SCAN is usually too narrow, so it needn't be nearer the real one than the gap without."], "values": {"filled_shells": {"Pb 6s": {"electrons_per_atom": 1.8, "centre_eV": -5.55, "lower_mark_eV": -7.7, "upper_mark_eV": -0.5}, "Pb 6p": {"electrons_per_atom": 1.0, "centre_eV": -3.27, "lower_mark_eV": -5.9, "upper_mark_eV": -1.1}, "Ti 3d": {"electrons_per_atom": 1.9, "centre_eV": -3.05, "lower_mark_eV": -5.1, "upper_mark_eV": -1.0}, "Te 5s": {"electrons_per_atom": 0.7, "centre_eV": -10.16, "lower_mark_eV": -10.3, "upper_mark_eV": -8.7}, "Te 5p": {"electrons_per_atom": 1.2, "centre_eV": -6.19, "lower_mark_eV": -6.6, "upper_mark_eV": -4.6}, "O 2p": {"electrons_per_atom": 4.9, "centre_eV": -2.58, "lower_mark_eV": -5.6, "upper_mark_eV": -0.7}}, "shares_within_0.3_eV_of_the_valence_band_top_percent": {"O 2p": 75, "Pb 6s": 16, "Ti 3d": 5, "Pb 6p": 3, "the rest": 1}, "shares_within_0.3_eV_of_the_conduction_band_bottom_percent": {"Pb 6p": 64, "O 2p": 9, "Pb 6s": 7, "Ti 3d": 3, "Te 5p": 1, "the rest": 15}, "shares_of_the_highest_filled_state_percent": {"O 2p": 74, "Pb 6s": 21, "Pb 6p": 4, "Ti 3d": 1, "the rest": 1}, "shares_of_the_lowest_empty_state_percent": {"Pb 6p": 67, "O 2p": 7, "Pb 6s": 5, "Ti 3d": 3, "Te 5p": 1, "the rest": 17}}, "structure": {"cell": {"a": 7.309, "c": 18.027}, "sites": [["Pb", "3a", 0, 0, 0], ["Pb", "9b", 0.1625, 0.8375, 0.8339], ["Ti", "9b", 0.1649, 0.8351, 0.3371], ["Te", "3a", 0, 0, 0.5045], ["O", "3a", 0, 0, 0.128], ["O", "9b", 0.1253, 0.8747, 0.4449], ["O", "9b", 0.1292, 0.8708, 0.6962], ["O", "9b", 0.2062, 0.7938, 0.2293], ["O", "9b", 0.2084, 0.7916, 0.9821]], "relaxed_in": "r²SCAN", "starting_structure": "a calculated one from the Materials Project"}, "ground_state": {"method": "r²SCAN", "program": "our DFT code", "energy_above_hull_meV_per_atom": 0, "magnetic_order": "none"}, "run_times": {"this_property": ["Our DFT code, r²SCAN single point with density of states (21 atoms, 5×5×5 k-mesh, 10×10×10 k-mesh for the density of states): 63 s on 16 vCPUs (Intel Xeon)."]}}